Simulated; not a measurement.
{"formula": "BaV6O11", "space_group": "Cmcm", "property": "electronic permittivity and Born charges", "method": {"name": "HSE06 perturbation theory, with the ions held, on the structure from r²SCAN+U (U = 1 eV on V), in its magnetic order", "program": "dft", "known_error": "In our tests of HSE06 on 15 magnetic insulators, beside four in which it gave no value or didn't finish, the electronic permittivity was typically 6% from the measured one, and no crystal's mean error was much over 10%, except in two compounds of Eu, whose values were 20 and 51% too high."}, "notes": ["The indices and the reflectance, at normal incidence, hold well below the gap and above the vibrations, and the polarisability is by Clausius and Mossotti's relation. A single permittivity is a mean over directions, and the single index and the reflectance follow from the mean electronic permittivity. The principal indices are listed lowest first, and the birefringence is their spread.", "Tensors have x along a and y in the plane of a and b, and a Born tensor is that of the atom at its site's listed position, with a row for each direction of the field. An element's sites are numbered in the structure's order.", "The structure's stability wasn't tested in HSE06.", "The remaining notes are on the crystal's structure and ground state.", "In our tests on oxides, the gap in r²SCAN with a U missed measured ones by 0.5 eV on average, and was about as often too wide as too narrow.", "r²SCAN+U can choose the wrong magnetic order, or give one to a crystal that really has none.", "With a U, an order of the d orbitals can distort a crystal far more than it really does."], "caution": "Some of these results are doubtful; see the notes after them.", "structure": {"cell": {"a": 5.801, "b": 10.159, "c": 13.315}, "sites": [["Ba", "4c", 0, 0.1692, 0.25], ["V", "4a", 0, 0, 0], ["V", "4c", 0, 0.8341, 0.25], ["V", "8d", 0.25, 0.25, 0], ["V", "8f", 0, 0.4965, 0.6469], ["O", "4c", 0, 0.6529, 0.25], ["O", "8f", 0, 0.1716, 0.5847], ["O", "8f", 0, 0.3262, 0.0765], ["O", "8g", 0.2212, 0.4279, 0.25], ["O", "16h", 0.2429, 0.0885, 0.0783]], "relaxed_in": "r²SCAN+U (U = 1 eV on V)", "starting_structure": "a calculated one from the Materials Project"}, "values": {"electronic_permittivity": 6.57, "refractive_index": 2.56, "principal_refractive_indices": [2.359, 2.613, 2.705], "birefringence": 0.345, "reflectance_below_the_gap": 0.192, "electronic_polarisability_Å3_per_formula_unit": 30.4, "electronic_permittivity_tensor": [[6.83, 0, 0], [0, 7.32, 0], [0, 0, 5.57]], "born_charges_e": [{"site": "Ba", "mean": 2.94, "tensor": [[2.84, 0, 0], [0, 2.55, 0], [0, 0, 3.42]]}, {"site": "V1", "mean": 2.62, "tensor": [[3.71, 0, 0], [0, 2.2, 1.74], [0, 0.75, 1.94]]}, {"site": "V2", "mean": 3.22, "tensor": [[3.34, 0, 0], [0, 3.34, 0], [0, 0, 2.98]]}, {"site": "V3", "mean": 5.51, "tensor": [[6.53, -0.35, -0.25], [0.36, 6.61, -0.36], [-0.3, -0.94, 3.38]]}, {"site": "V4", "mean": 3.71, "tensor": [[3.98, 0, 0], [0, 3.11, 0.26], [0, 0.51, 4.03]]}, {"site": "O1", "mean": -2.21, "tensor": [[-1.44, 0, 0], [0, -3.13, 0], [0, 0, -2.05]]}, {"site": "O2", "mean": -2.25, "tensor": [[-2.46, 0, 0], [0, -2.26, -0.16], [0, 0.29, -2.01]]}, {"site": "O3", "mean": -2.55, "tensor": [[-3.54, 0, 0], [0, -2.11, -0.98], [0, -0.34, -2.0]]}, {"site": "O4", "mean": -2.48, "tensor": [[-2.96, 0.82, 0], [0.92, -2.11, 0], [0, 0, -2.37]]}, {"site": "O5", "mean": -2.61, "tensor": [[-2.88, 0.23, -1.14], [-0.47, -2.86, 0.17], [-0.46, 0.81, -2.09]]}]}, "ground_state": {"method": "r²SCAN+U", "program": "dft", "energy_above_hull_meV_per_atom": 10, "magnetic_order": "ferromagnetic"}, "notes_on_the_results": {"notes": ["Where the gap without exact exchange is narrow or closed, as it is here, HSE06's electronic permittivity can be far off.", "The remaining notes are on the crystal's structure and ground state.", "The crystal's relaxation began in space group P6_3/mmc with 36 atoms in the primitive cell, and didn't keep that symmetry."]}, "run_times": {"this_property": ["HSE06 single point (36 atoms, 24 k-points, spin-polarised): 14 min on 16 vCPUs (AMD EPYC).", "HSE06 DFPT permittivity and Born charges with their ground state (36 atoms, 24 k-points, spin-polarised): 94 min on 32 vCPUs (AMD EPYC).", "Together these used 54 vCPU-hours."]}}